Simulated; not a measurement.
{"formula": "PbO", "space_group": "Pbcm", "property": "infrared spectrum", "method": {"name": "r²SCAN+rVV10, from the harmonic vibrations at Γ and the Born charges, with the response to a field in r²SCAN", "program": "dft", "known_error": "In our tests of r²SCAN on 200 measured infrared and Raman lines of 41 crystals, half of the frequencies were within 1.6% and nine in ten within 7%, soft ones worst, but no intensity was compared with a measurement."}, "notes": ["The lines are at their harmonic, transverse frequencies. Stability away from Γ wasn't calculated. Only some are described one by one, mostly the strongest. Intensities are areas, averaged over directions and for a mole of the formula as it's written. A relative one has the largest as 100, and is null where symmetry forbids the line. Brackets give the direction of the field that is absorbed. Only the main shares of the kinetic energy are given. A line with no motion named may still stretch bonds.", "The values leave out spin–orbit coupling.", "The remaining notes are on the crystal's structure and ground state.", "The gap in r²SCAN+rVV10 is typically 20 to 30% too narrow, by our tests.", "With spin–orbit coupling a gap in r²SCAN+rVV10 is usually too narrow, so it needn't be nearer the real one than the gap without."], "values": {"infrared_active_lines": 7, "strongest_line_cm-1": 74, "its_intensity_km_per_mol": 805, "total_intensity_km_per_mol": 1800, "highest_polar_longitudinal_frequency_cm-1": 534, "lines": [{"frequency_cm-1": 57, "symmetry": "B2g", "relative_intensity": null, "raman_active": true, "kinetic_energy": "Pb 100%"}, {"frequency_cm-1": 74, "symmetry": "B1u (∥ c)", "relative_intensity": 100, "raman_active": false, "kinetic_energy": "O 93%", "motion": "stretches Pb–O"}, {"frequency_cm-1": 292, "symmetry": "B2u (∥ b)", "relative_intensity": 41, "raman_active": false, "kinetic_energy": "O 88%"}, {"frequency_cm-1": 359, "symmetry": "B2u (∥ b)", "relative_intensity": 31, "raman_active": false, "kinetic_energy": "O 96%", "motion": "stretches Pb–O"}, {"frequency_cm-1": 363, "symmetry": "B3u (∥ a)", "relative_intensity": 4, "raman_active": false, "kinetic_energy": "O 98%"}, {"frequency_cm-1": 443, "symmetry": "B3u (∥ a)", "relative_intensity": 47, "raman_active": false, "kinetic_energy": "O 94%", "motion": "stretches Pb–O"}], "all_absorbing_lines_cm-1": [60, 74, 129, 292, 359, 363, 443], "their_relative_intensities": [0, 100, 0, 41, 31, 4, 47]}, "structure": {"cell": {"a": 5.93, "b": 5.508, "c": 4.706}, "sites": [["Pb", "4d", 0.2298, 0.0109, 0.25], ["O", "4d", 0.133, 0.407, 0.25]], "relaxed_in": "r²SCAN+rVV10", "starting_structure": "a measured one from the Crystallography Open Database"}, "ground_state": {"method": "r²SCAN+rVV10", "program": "dft", "energy_above_hull_meV_per_atom": 0, "magnetic_order": "none"}, "notes_on_the_results": {"notes": ["By symmetry, the optical modes are 4Ag + 4B1g + 2B2g + 2B3g, seen in Raman spectra alone; B1u + 3B2u + 3B3u, seen in infrared spectra alone; and 2Au, seen in neither.", "The measured lines, matched by symmetry and order, are as quoted by Canepa et al. (arXiv:1204.2842; at 295 K).", "The Born charges, as means over directions and each element's atoms, are 2.92 for Pb and −2.92 for O."]}, "run_times": {"this_property": ["r²SCAN+rVV10 finite-difference Γ-point phonons with their ground state (8 atoms, 96 k-points): 1.9 min on 16 vCPUs (AMD EPYC).", "r²SCAN DFPT permittivity and Born charges with their ground state (8 atoms, 96 k-points, 8×8×8 k-mesh for the field's response in a reduced basis): 51 s on 16 vCPUs (AMD EPYC).", "Together these used 44 vCPU-minutes."]}}